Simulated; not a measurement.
{"formula": "Li6NBr3", "space_group": "Ibca", "property": "point defect", "of": {"defect": "interstitial H"}, "method": {"name": "r²SCAN supercell at one k-point, searched from several starting structures in PBEsol, corrected for its size, and set against HSE06's band edges", "program": "VASP 6.6.1, with our DFT code for the band edges and the permittivity, and pydefect 0.10.1 for the correction", "known_error": "Hydrogen's levels were 0.07 eV from measured ones on average in eight semiconductors, though in wide gaps it came out deep where a shallow state is also seen; formation energies were 0.5 eV off for Schottky and Frenkel pairs, nearly all in halides, and a like calculation of neutral oxygen vacancies was 0.8 eV off."}, "notes": ["Charges from +1 to −1 were calculated, in a supercell of 80 atoms whose images lie 11.4 Å apart. There, at one mean-value k-point, away from Γ, VASP relaxed 14 defect structures with PBEsol, and then, with r²SCAN, the best at each charge that the defect held. A relaxation stops, often at its first step in the second functional, once it is predicted to gain under 4 meV more in the first or 8 meV in the second, and that gain is counted. One that runs out of steps may have up to 50 meV left. The size correction (after Kumagai and Oba) uses a static permittivity of 8.0 to 8.2 by axis.", "Only its likeliest places were calculated, so a lower one may have been missed. Only the nearest neighbours are listed, so longer bonds may be left out. HSE06 often makes so wide a gap too narrow, by a few tenths of an eV or, in the widest, by over 2 eV, so levels may lie further from one edge or both than is given, and one just inside the true gap may be missed. The edges' error also passes into the formation energies of charged states, and of those with a shallow or localised carrier.", "The remaining notes are on the crystal's structure and ground state.", "The gap in r²SCAN is typically 20 to 30% too narrow, by our tests."], "structure": {"cell": {"a": 11.409, "b": 11.508, "c": 22.569}, "sites": [["Li", "16f", 0.0649, 0.1058, 0.0578], ["Li", "16f", 0.1066, 0.1114, 0.4646], ["Li", "16f", 0.1123, 0.0667, 0.9465], ["Li", "16f", 0.1358, 0.142, 0.2191], ["Li", "16f", 0.1462, 0.1792, 0.8067], ["Li", "16f", 0.1839, 0.1442, 0.6934], ["N", "8a", 0, 0, 0], ["N", "8b", 0.25, 0.25, 0.25], ["Br", "8c", 0.4713, 0, 0.25], ["Br", "8d", 0.25, 0.2306, 0], ["Br", "8e", 0, 0.25, 0.1368], ["Br", "8e", 0, 0.25, 0.3857], ["Br", "16f", 0.231, 0.0102, 0.127]], "relaxed_in": "r²SCAN", "starting_structure": "a calculated one from the Materials Project"}, "values": {"host_band_gap_eV": 3.49, "stable_charges": [1, -1], "transition_levels": [{"charges": "+1/-1", "above_valence_band_eV": 2.52, "below_conduction_band_eV": 0.97}], "formation_energy_with_fermi_level_at_valence_band_top_eV": {"+1": -1.83, "-1": 3.21}, "formation_energy_with_fermi_level_in_mid_gap_eV": -0.09, "growth_for_these_energies": {"favours_the_defect": "most", "chemical_potentials_from_elements_at_0_K_eV": {"H": -0.71}, "in_equilibrium_with": ["H₂ gas at 1000 K and 1 bar"]}}, "ground_state": {"method": "r²SCAN", "program": "our DFT code", "energy_above_hull_meV_per_atom": 8, "magnetic_order": "none"}, "notes_on_the_results": {"notes": ["Aligned by the mean electrostatic potential, HSE06's valence-band top lies 0.59 eV below r²SCAN's, and its conduction-band bottom 0.03 eV above r²SCAN's, whose gap is 2.86 eV with the supercell's settings. Unless it is said below, a deep level stays put while those edges move, so its depth changes by that edge's shift.", "The level (+1/−1) takes more than one electron at once (negative U), and there the charge 0 lies 0.88 eV higher by a hydrogen-like estimate.", "At a charge of +1, it has 1 N at 1.03 Å. At a charge of −1, it has 4 Li at 1.82 Å.", "H₂ is taken as no richer than at 1000 K and 1 bar, and all else is at 0 K. Steam and hydrogen's other gaseous compounds are counted only as solids at 0 K, so in a crystal that hydrogen reduces easily the true formation energy is higher. With the Fermi level less than 1.83 eV above the valence-band top, or less than 0.28 eV below the conduction-band bottom, its energy is below zero, so it would form until it had pushed the Fermi level back."]}, "run_times": {"this_property": ["Our DFT code, r²SCAN single point (80 atoms, 9 k-points): 12 s on 16 vCPUs (AMD EPYC).", "Our DFT code, HSE06 single point (80 atoms, 4 k-points): 5.3 min on 32 vCPUs (AMD EPYC).", "Our DFT code, r²SCAN single point with band energies (80 atoms, 16 k-points, bands at 4 k-points): 20 s on 16 vCPUs (AMD EPYC).", "Our DFT code, r²SCAN DFPT Γ-point phonons, permittivity and Born charges with their ground state (80 atoms, 16 k-points, further k-points of its own for the field's response): 9.6 min on 16 vCPUs (AMD EPYC).", "pydefect, finite-size charge corrections, 14 runs: 2 to 4 s each on 4 vCPUs (AMD EPYC), summing to 38 s.", "Its runs, timed or not, include those on the perfect crystal, and any on an element, but not those behind its hull of competing phases."]}}